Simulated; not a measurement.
{"formula": "V2Co9Ga", "space_group": "P4/mmm", "property": "magnetocrystalline anisotropy and orbital moments", "method": {"name": "r²SCAN with spin–orbit coupling, in the projected form, by second variation, summed by tetrahedra, without the spins' canting", "program": "dft", "known_error": "On 20 ferromagnetic metals in our tests, given their measured structures and orders, it had the measured easy direction for 16 and the anisotropy constant within a factor of two for 10, but another order can reverse its sign. r²SCAN has no unique form for spins that can tilt. On 60 random magnets with small cells, in the DFT code but with smearing, older PAW data and coarser k-meshes, the spin–orbit part in its multicollinear form, which we trust less, differed from the projected form's by a median of 21%, and had the other sign for 6."}, "notes": ["The anisotropy is for 0 K, and includes the dipolar energy. We haven't tested the orbital moments against measurements.", "The remaining notes are on the crystal's structure and ground state.", "r²SCAN puts the magnetic metals Cr, Fe and Co too low in energy beside many of their compounds, so one that has been made can seem unstable, most of all where that element is among its competing phases.", "r²SCAN can give a metal moments that are too large, or that the real one lacks, and can choose the wrong order."], "values": {"anisotropy_constant_MJ_per_m3": -0.54, "anisotropy_energy_meV_per_magnetic_atom": -0.041, "easy_plane_at_right_angles_to": "c", "direction_is_clear_of_the_k_point_error": true, "field_that_turns_it_out_of_the_plane_T": 1.9, "spin_magnetisation_T": 0.71, "orbital_moments_μB": {"spins along c": {"V": -0.015, "Co1": 0.074, "Co2": 0.039, "Co3": 0.052, "Co4": 0.046}, "spins along a": {"V": -0.015, "Co1": 0.069, "Co2": 0.048, "Co3": 0.063, "Co4": 0.056}}}, "structure": {"cell": {"a": 3.619, "c": 10.11}, "sites": [["V", "2g", 0, 0, 0.3314], ["Co", "1c", 0.5, 0.5, 0], ["Co", "2e", 0, 0.5, 0.5], ["Co", "2h", 0.5, 0.5, 0.3328], ["Co", "4i", 0, 0.5, 0.1683], ["Ga", "1a", 0, 0, 0]], "relaxed_in": "r²SCAN", "starting_structure": "a calculated one from the Alexandria database"}, "ground_state": {"method": "r²SCAN", "program": "dft", "energy_above_hull_meV_per_atom": 107, "magnetic_order": "ferrimagnetic"}, "notes_on_the_results": {"notes": ["In the calculated order, spins are opposed in all of the Co4–V pairs at 2.45 Å and in none of the Co3–Co4 pairs at 2.46 Å. An element's sites are numbered as they come in the structure. The real crystal's pattern can be another.", "Spin–orbit coupling is added to the collinear state by second variation. In r²SCAN the spin moments within atomic spheres are V −1.18, Co1 1.86, Co2 1.10, Co3 1.48, Co4 1.18, Ga −0.07 μB. The magnetic atoms are taken to be those of V, Co1, Co2, Co3 and Co4.", "The spins lie in the plane at right angles to c. Along c they cost 0.041 meV per magnetic atom more, so K = −0.54 MJ/m³, to within about 0.03 from the k-points and how they are summed.", "In meV per magnetic atom, the energy along a less that along c is made of −0.047 from spin–orbit coupling in second variation with smearing, +0.004 from removing the smearing and +0.003 from the dipolar fields between the atoms (without a sample's shape). Half the change in each element's spin–orbit energy is V −0.004, Co −0.043, Ga +0.000. That splits what two elements cause together equally between them, and would add up to the first part if second order were exact.", "Orbital moments are means over a site's atoms, projected on orthogonalised (Löwdin) atomic orbitals, in second variation, and positive where parallel to the atom's spin.", "As a magnet it has no easy axis, and so no magnetic hardness.", "The dipolar part is summed over the spin density of the run without spin–orbit coupling. It leaves out each atom's field on itself, taking an atom to be all the points that lie nearest to it.", "In its projected form, r²SCAN sees the spin density only along the direction that is being tested, so a tilt of the spins away from that direction has no exchange field. Symmetry lets the spins cant when they lie along some of these directions. The projected form leaves out the energy of that canting, which can exceed the whole anisotropy, and reverse its sign.", "The finest k-mesh has 2,304 points. The directions' energies are summed on it by tetrahedra, which have no smearing but converge more slowly with the k-mesh. The density, the spin and orbital moments and the elements' shares have a Gaussian smearing of 0.1 eV. The PAW data and the cutoff, of 561 eV, are the defaults of the DFT code."]}, "run_times": {"this_property": ["r²SCAN single point (12 atoms, 288 k-points, spin-polarised): 28 s on 4 vCPUs (Intel Xeon).", "NumPy and SciPy, dipolar sum over the spin density: 6 s on 4 vCPUs (Intel Xeon).", "r²SCAN single point with force-theorem magnetic anisotropy, continued from the converged state (12 atoms, 288 k-points, 2,304-point k-mesh for the non-self-consistent bands, spin-polarised): 4.1 min on 4 vCPUs (Intel Xeon).", "Together these used 19 vCPU-minutes."]}}